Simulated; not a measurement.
{"formula": "MnTaWO6", "space_group": "P4_2nm", "property": "band gap", "method": {"name": "HSE06, without phonons or spin–orbit coupling", "program": "dft", "known_error": "In our tests on 44 magnetic insulators of 3d metals, HSE06 missed the measured gap, mostly an edge of absorption, by 0.7 eV on average, and was usually too wide."}, "notes": ["Those differ slightly, which adds to the error of any difference between the runs, and can by itself fail a check.", "Whether the gap is direct is judged in the zone of the magnetic cell, which is twice as large as the crystal's primitive cell and folds its bands.", "Spin–orbit coupling, which is left out, may change this gap.", "An atomic sphere holds only a third to three quarters of a 4d or 5d ion's spin.", "The remaining notes are on the crystal's structure and ground state.", "The gap in r²SCAN+U may be too narrow, but a U on Mo or W can also open a gap in a crystal that is really a metal.", "The magnetic orders were compared without spin–orbit coupling, which is strong on W, and can change which is lowest.", "r²SCAN+U can choose the wrong magnetic order, or give one to a crystal that really has none."], "caution": "Some of these results are doubtful; see the notes after them.", "values": {"band_gap_eV": 1.72, "gap_type": "indirect, but nearly direct", "least_direct_gap_eV": 1.74, "band_gap_with_spin_orbit_eV": null, "sizes_of_the_largest_moments_within_atomic_spheres_μB": {"Mn": 4.15, "W": 0.43}}, "structure": {"cell": {"a": 4.717, "c": 9.438}, "sites": [["Mn", "2a", 0, 0, 0], ["Ta", "2a", 0, 0, 0.3395], ["W", "2a", 0, 0, 0.6681], ["O", "4c", 0.1873, 0.1873, 0.5009], ["O", "4c", 0.2081, 0.2081, 0.8233], ["O", "4c", 0.2141, 0.2141, 0.1831]], "relaxed_in": "r²SCAN+U (U = 1.7 eV on Mn and 3 eV on W)", "starting_structure": "a calculated one from the Alexandria database"}, "ground_state": {"method": "r²SCAN+U", "program": "dft", "energy_above_hull_meV_per_atom": 28, "band_gap_eV": 1.72, "band_gap_with_spin_orbit_eV": 1.62, "magnetic_order": "antiferromagnetic"}, "notes_on_the_results": {"notes": ["HSE06 can hold up moments and open a false gap in a compound of a 4d or 5d metal that is really a metal, as many ruthenates and molybdates are.", "HSE06 with spin–orbit coupling isn't set up here for magnets. The change that the coupling makes in r²SCAN+U would leave a gap of 1.62 eV, but what it does to this partly filled shell there needn't hold in HSE06.", "The remaining notes are on the crystal's structure and ground state.", "The ground state's band edges weren't searched for again with spin–orbit coupling, so its gap with that may be too wide."]}, "run_times": {"this_property": ["HSE06 single point with band energies (36 atoms, 3×3×3 k-mesh, bands at 6 k-points, spin-polarised): 2.2 min on 32 vCPUs (AMD EPYC).", "PBEsol+U single point, 2 runs (36 atoms, 9 k-points, spin-polarised): 13 to 17 s each on 4 vCPUs (AMD EPYC).", "PBEsol+U search for the lowest filling of the orbitals (36 atoms, 9 k-points, spin-polarised, light settings): 81 s on 4 vCPUs (AMD EPYC).", "HSE06 single point with band energies (36 atoms, 3×3×3 k-mesh, bands at 6 k-points, spin-polarised): 5.3 min on 32 vCPUs (AMD EPYC).", "Together these used 4.1 vCPU-hours."]}}